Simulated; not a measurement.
{"formula": "PdRhTe3", "space_group": "Cmc2_1", "property": "orbital make-up of the electronic states", "method": {"name": "r²SCAN, with Löwdin's projections of the states", "program": "our DFT code", "known_error": "In our tests on 61 crystals, our DFT code and VASP agreed within 0.05 eV on a centre and 1 point on a share nine times in ten, but another choice of orbitals often changes a share by 10 to 60% of itself, and typically moves a centre by 0.1 eV, or by 0.3 for an early metal's d and 0.7 for a metal's p."}, "notes": ["Our DFT code projects the states on free atoms' orbitals, made orthogonal by Löwdin's method, and our own script averages over energy, so counts and shares are approximate.", "A shell's centre is the mean energy of the middle 80% of its filled states, over all its element's atoms, and its marks are the means around their 10% and 90% points. Its count includes its share of the bonds, so a formally empty shell has one too.", "Energies are from the Fermi level, and states are counted down to −12 eV, or −17 for Te 5s and Te 5p. A shell may have gaps between its marks, so its centre is a mean and needn't be a level. Weight in a distant band can pull a mark far out, and the centre too.", "Densities of states are of both spins, and are converged to about 5%, except beside narrow peaks and in dips. Those at the Fermi level are averaged over about 0.1 eV, so beside a steep edge they take in its tail.", "The rest of the states lies in shells that aren't named, such as most elements' outer s, or in no orbital, as between the atoms. Most metals' empty p shells aren't projected on, so their neighbours' counts and shares take in part of that weight.", "These states are calculated without spin–orbit coupling, which would split Te 5p."], "structure": {"cell": {"a": 4.043, "b": 21.005, "c": 5.499}, "sites": [["Pd", "4a", 0, 0.0191, 0], ["Rh", "4a", 0, 0.3255, 0.0111], ["Te", "4a", 0, 0.1302, 0.2398], ["Te", "4a", 0, 0.2121, 0.7989], ["Te", "4a", 0, 0.4443, 0.1981]], "relaxed_in": "r²SCAN", "starting_structure": "a calculated one from the Alexandria database"}, "values": {"filled_shells": {"Pd 4d": {"electrons_per_atom": 9.3, "centre_eV": -3.26, "lower_mark_eV": -5.2, "upper_mark_eV": -1.5}, "Rh 4d": {"electrons_per_atom": 8.3, "centre_eV": -3.09, "lower_mark_eV": -5.2, "upper_mark_eV": -1.5}, "Te 5s": {"electrons_per_atom": 1.8, "centre_eV": -12.16, "lower_mark_eV": -13.3, "upper_mark_eV": -7.3}, "Te 5p": {"electrons_per_atom": 4.0, "centre_eV": -4.05, "lower_mark_eV": -6.2, "upper_mark_eV": -1.2}}, "states_at_the_fermi_level_per_eV_per_atom": 0.63, "mean_states_per_eV_per_atom_in_ranges_from_the_fermi_level": {"−1.5 to 0 eV": 0.44, "−0.3 to 0 eV": 0.56, "0 to 0.3 eV": 0.52, "0 to 1.5 eV": 0.6}, "shares_at_the_fermi_level_percent": {"Te 5p": 47, "Rh 4d": 23, "Pd 4d": 18, "Te 5s": 7, "the rest": 4}, "states_at_the_fermi_level_per_eV_per_atom_of_its_element": {"Pd 4d": 0.58, "Rh 4d": 0.73, "Te 5s": 0.079, "Te 5p": 0.5}}, "ground_state": {"method": "r²SCAN", "program": "our DFT code", "energy_above_hull_meV_per_atom": 25, "magnetic_order": "none"}, "notes_on_the_results": {"notes": ["Within 1.5 eV of the Fermi level the density of states, per eV and atom and averaged over about 0.1 eV, is highest (0.74) at +1.20 eV. Within 1.5 eV of the Fermi level it is lowest (0.25) at −0.70 eV."]}, "run_times": {"this_property": ["Our DFT code, r²SCAN single point with density of states (10 atoms, 567 k-points, 3,468-point k-mesh for the density of states): 2.0 min on 16 vCPUs (AMD EPYC)."]}}